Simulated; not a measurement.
{"formula": "TeSe2", "space_group": "C2/m", "property": "surface energy and band edges", "of": {"face": "(0 0 1)", "termination": "half a plane of Te, with Se at 2.01 Å beneath it as cut"}, "method": {"name": "r²SCAN+rVV10 on a slab, with HSE06 for the band edges that are marked so", "program": "dft", "known_error": "In our tests on ten faces, ionisation energies were on average 0.4 eV off in HSE06 and 0.8 in r²SCAN, and up to 1.1 and 1.7 too low (MgO), and seven faces' affinities 0.3 and 0.4 eV off on average, and up to 0.9 and 1.2; the surface energy is untested."}, "notes": ["Layers, chains or molecules can stay where the learned potential left them, with forces under the limit, so the outer atoms' moves are unsure.", "The cut leaves half of one plane on each side, and a face that ends in a whole plane can have very different values.", "The cut breaks 10.0 Te–Se (2.82 Å) bonds per nm², for the two new faces together.", "The slab is bare and stoichiometric. A learned potential (PET-OMat) chose its cut and starting positions, from which r²SCAN+rVV10 relaxed it, with its middle held. A reconstruction may have been missed.", "The values leave out spin–orbit coupling.", "The remaining notes are on the crystal's structure and ground state.", "Without spin–orbit coupling, a narrow gap in r²SCAN+rVV10 of a compound of Sb, Te, Hg or Tl can be too wide as well as too narrow."], "caution": "Some of these results are doubtful; see the notes after them.", "values": {"surface_energy_J_per_m2": 0.22, "ionisation_energy_eV": 4.66, "electron_affinity_eV": 3.84, "ionisation_energy_hse06_eV": 4.84, "electron_affinity_hse06_eV": 3.67, "gap_at_face_eV": 0.82, "tensile_surface_stress_averaged_over_directions_N_per_m": -0.4, "outer_atoms_move_out_from_slab_middle_A": {"Te": -0.28}}, "structure": {"cell": {"a": 10.18, "b": 3.925, "c": 5.105, "beta": 109.18}, "sites": [["Te", "2a", 0, 0, 0], ["Se", "4i", 0.4044, 0, 0.5841]], "relaxed_in": "r²SCAN+rVV10", "starting_structure": "a calculated one from the Alexandria database", "slab": {"atoms": 36, "thickness_A": 28.9, "surface_cell": {"a": 5.46, "b": 7.85, "gamma": 111.1}}}, "ground_state": {"method": "r²SCAN+rVV10", "program": "dft", "energy_above_hull_meV_per_atom": 58, "magnetic_order": "none"}, "notes_on_the_results": {"notes": ["The surface stress isn't converged with thickness: a thinner slab gives 0.0 N/m.", "The remaining notes are on the crystal's structure and ground state.", "The crystal lies 58 meV per atom above another structure of this formula, one from the Materials Project in space group C2, whose strongest bonds, judged by their lengths, form chains."]}, "run_times": {"this_property": ["The learned potential PET-OMat, first guess at the structure, which DFT may not use (3 atoms): 10 s on 4 vCPUs (Intel Xeon).", "The learned potential PET-OMat, screening and relaxations of candidate slabs, 3 runs (at most 128 atoms): from 30 s (1 face) to 72 s (12 faces) on 16 vCPUs, summing to 2.3 min.", "r²SCAN+rVV10 relaxation in a fixed cell, 8 runs (cell with vacuum): from 7 s (9 atoms, 30 k-points, 4 steps) to 96 s (48 atoms, 12 k-points, 8 steps) on 16 vCPUs (AMD EPYC), summing to 5.9 min.", "r²SCAN+rVV10 single point, 7 runs: from 10 s (3 atoms, 336 k-points) to 27 s (18 atoms, 9 k-points, cell with vacuum) on 4 vCPUs, summing to 2.0 min.", "r²SCAN+rVV10 single point, 9 runs (cell with vacuum): from 9 s (15 atoms, 48 k-points) to 42 s (48 atoms, 15 k-points) on 16 vCPUs (AMD EPYC), summing to 3.2 min.", "r²SCAN+rVV10 single point with band energies, 4 runs (cell with vacuum): from 17 s (15 atoms, 48 k-points, bands at 33 k-points) to 72 s (48 atoms, 15 k-points, bands at 17 k-points) on 16 vCPUs (AMD EPYC), summing to 3.0 min.", "r²SCAN+rVV10 single point with band energies (3 atoms, 243 k-points, bands at 1 k-point): 8 s on 4 vCPUs (AMD EPYC).", "HSE06 single point with band energies (3 atoms, 243 k-points, bands at 8 k-points): 16 s on 16 vCPUs (AMD EPYC).", "HSE06 single point, 4 runs (cell with vacuum): from 19 s (9 atoms, 20 k-points) to 2.8 min (36 atoms, 6 k-points) on 16 vCPUs (AMD EPYC), summing to 4.4 min.", "Together these used 5.2 vCPU-hours.", "These runs were for 4 cuts of its faces together."]}}